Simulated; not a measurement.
{"formula": "SnSO4", "space_group": "P-1", "property": "lattice thermal conductivity", "of": {"temperature_K": 600}, "method": {"name": "the phonons' Boltzmann equation with three-phonon, four-phonon and isotope scattering, and wave-like tunnelling between branches, on forces from r²SCAN+rVV10", "program": "The DFT code, phono3py 4.13 and FourPhonon 1.3, with our own scripts for the force constants", "known_error": "In our tests near 300 K, some in PBEsol, crystals that were too anharmonic for this method or had imaginary modes came out at 0.3 to 4 times the measured value."}, "notes": ["The crystal is taken as perfectly ordered, and any mixing of its elements on one kind of site, as in a solid solution, would usually lower the conductivity, and greatly if their masses differ widely.", "Wavevectors q are in the reciprocal axes of the conventional cell.", "The values leave out spin–orbit coupling.", "The remaining notes are on the crystal's structure and ground state.", "The gap in r²SCAN+rVV10 is typically 20 to 30% too narrow, by our tests."], "caution": "Some of these results are doubtful; see the notes after them.", "values": {"conductivity_W_per_m_K": null}, "structure": {"cell": {"a": 4.79, "b": 4.966, "c": 7.246, "alpha": 96.71, "beta": 100.67, "gamma": 88.03}, "sites": [["Sn", "2i", 0.2298, 0.6949, 0.6991], ["S", "2i", 0.257, 0.8122, 0.191], ["O", "2i", 0.0346, 0.1766, 0.7708], ["O", "2i", 0.2642, 0.6764, 0.9999], ["O", "2i", 0.359, 0.0962, 0.2096], ["O", "2i", 0.4431, 0.6576, 0.3305]], "relaxed_in": "r²SCAN+rVV10", "starting_structure": "a calculated one from the Materials Project"}, "ground_state": {"method": "r²SCAN+rVV10", "program": "dft", "energy_above_hull_meV_per_atom": 72, "magnetic_order": "none"}, "notes_on_the_results": {"notes": ["The conductivity isn't settled, since at 600 K the calculated widths of its phonons are on average 37.1% of their frequencies, counting none as over 100%, and we trust this perturbation theory only up to 8%. Without four-phonon scattering, whose calculated rates are unsure once they are so high, the mean width would be 10.8%. The fitted force constants give no imaginary phonon.", "Much of the heat would pass by tunnelling between modes, which this method overestimates in a crystal of weakly bound layers, chains or molecules. The solution itself came to 1.01 W/(m K), as a mean over directions. That and the figures below may be far off, and count as no values. In our tests, crystals that were too anharmonic mostly came out at 0.4 to 0.9 times their measured conductivities, but CuI at 4 times. The force constants were fitted to the forces in 142 randomly displaced supercells, with Born charges found by perturbation theory with r²SCAN.", "By direction, the solution came to 0.96 W/(m K) along a, 1.07 along b and 1.00 along c, and its principal values are 0.93, 0.96 and 1.15. The lowest lies 42° from the normal to a and b. The lowest isn't settled, since much of it is tunnelling between modes, which this method overestimates across weakly bound layers or chains.", "The heat capacity is 2.57 MJ/(m³ K). In displacements as large as classical thermal motion's, the cubic forces are 19% of the harmonic ones. The strongest bonds set that figure, which says little of a loosely held atom. Over all the modes, most of which carry little heat, the phonons' widths are on average 37.1% of their frequencies, and would be 10.8% without four-phonon scattering. Four-phonon collisions make 57% of the scattering of those that carry the heat.", "Half of the heat is carried by phonons below 76 cm⁻¹, and nine tenths below 605, in a spectrum that reaches 1244 and whose widest gap runs from 634 to 990. Half is carried by free paths of over 0.35 nm, in modes that hold 4.6% of the heat capacity. Half is carried by phonons that are faster than 2.0 km/s, and half by those that live longer than 0.37 ps. These medians follow whichever modes still carry the heat, so more scattering can raise them.", "By frequency, in steps of 200 cm⁻¹ from zero, the shares of the heat are 69, 10, 10, 4, 0 and 6%, with 1% above 1200. By branch, counted from the lowest at each wavevector, the first 6 carry 15, 21, 12, 2, 1 and 2%, and the other 30 together 48%.", "These are the 8 modes with the largest shares of the heat on this mesh of 693 wavevectors, each with its number of equivalent wavevectors, its frequency, speed and lifetime, and their joint share: branch 3 at q = (0, 1/9, 0), ×2, 33 cm⁻¹, 4.6 km/s, 1.4 ps, 3.0%; branch 2 at q = (0, 1/9, 0), ×2, 18 cm⁻¹, 3.4 km/s, 1.9 ps, 2.1%; branch 2 at q = (0, 0, 1/7), ×2, 12 cm⁻¹, 2.2 km/s, 3.9 ps, 1.6%; branch 1 at q = (1/11, 0, −1/7), ×2, 9 cm⁻¹, 2.5 km/s, 2.6 ps, 1.3%; branch 2 at q = (1/11, 0, 0), ×2, 18 cm⁻¹, 2.9 km/s, 1.7 ps, 1.1%; branch 1 at q = (1/11, 1/9, −1/7), ×2, 19 cm⁻¹, 3.5 km/s, 1.1 ps, 1.1%; branch 2 at q = (1/11, −1/9, 0), ×2, 16 cm⁻¹, 2.2 km/s, 2.7 ps, 1.0%; branch 1 at q = (0, 1/9, −1/7), ×2, 16 cm⁻¹, 2.8 km/s, 1.6 ps, 1.0%. The modes nearest Γ also stand for the longer waves that the mesh misses, so their shares, and those of the lowest frequencies, depend on the mesh. The four-phonon rates are sampled at random, so the lifetime and share of a mode that is scattered mostly that way can be far off.", "It would be 34% higher without four-phonon scattering, the same with one isotope of each element, and the same by relaxation times, which treat every collision as resisting the flow. Tunnelling between modes gives 85% of it, or 0.86 W/(m K), which is left out of the shares of the heat above. In grains of 100 nm, whose walls scatter every phonon, it is 1.01 W/(m K), or 100% as much. Of the heat in those grains, tunnelling aside, half is carried below 83 cm⁻¹ and nine tenths below 607, and the lowest three branches carry 47%. Tunnelling isn't calculated again for the mean values without four-phonon scattering, with one isotope of each element and in grains, but is held at 0.86 W/(m K).", "By the fitted force constants, the lowest optical mode at Γ is 47 cm⁻¹, with 74% of its kinetic energy on Sn and 19% on O; and the lowest mode of the waves that double the cell, at q = (0, 0, 1/2), is 22 cm⁻¹, with 52% of its kinetic energy on Sn, 32% on O and 16% on S. Under 40 cm⁻¹ the fit can be off by tens of cm⁻¹, and can hide a weak instability.", "At 600 K its phonons are strongly damped. Heat then also shifts their frequencies, which is left out, and can change the value by a third or more. The widths and the four-phonon share may be too high, and the conductivity too low, since the crystal has stiff bonds, with phonons up to 1244 cm⁻¹, and where such bonds swing, as in a molecular ion, this method can overstate four-phonon scattering.", "A separate calculation of its harmonic spectrum, by frozen waves, found no imaginary mode at its own wavevectors.", "The remaining notes are on the crystal's structure and ground state.", "The crystal's relaxation began in space group P-1 with 24 atoms in the primitive cell, and ended within 0.03 Å of a smaller cell in that group.", "Another structure of this formula, a measured one (COD 2106908) in space group Pnma, lies 18 meV per atom below the crystal."]}, "run_times": {"this_property": ["Drawing of randomly displaced supercells: 2 s on 4 vCPUs (Intel Xeon).", "r²SCAN+rVV10 single point, 28 runs: from 17 s (36 atoms, 6 k-points) to 22 s (36 atoms, 2×2×2 k-mesh) on 4 vCPUs (AMD EPYC), summing to 9.1 min.", "r²SCAN+rVV10 single point, 118 runs: from 6 s (48 atoms, 2×2×2 k-mesh) to 16 s (60 atoms, 2×2×2 k-mesh) on 16 vCPUs (AMD EPYC), summing to 20 min.", "r²SCAN DFPT permittivity and Born charges with their ground state (12 atoms, 60 k-points, further k-points of its own for the field's response): 14 s on 16 vCPUs (AMD EPYC).", "phono3py and FourPhonon, phonon Boltzmann transport with three-phonon scattering and randomly sampled four-phonon processes, after a fit of force constants to given forces (12 atoms, 693 three-phonon q-points): 17 min on 16 vCPUs (Intel Xeon).", "Together these used 11 vCPU-hours."]}}